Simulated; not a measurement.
{"formula": "TmAu", "space_group": "Cmcm", "property": "orbital make-up of the electronic states", "method": {"name": "r²SCAN, with Löwdin's projections of the states", "program": "our DFT code", "known_error": "In our tests on 61 crystals, our DFT code and VASP agreed within 0.05 eV on a centre and 1 point on a share nine times in ten, but another choice of orbitals often changes a share by 10 to 60% of itself, and typically moves a centre by 0.1 eV, or by 0.3 for an early metal's d and 0.7 for a metal's p."}, "notes": ["Our DFT code projects the states on free atoms' orbitals, made orthogonal by Löwdin's method, and our own script averages over energy, so counts and shares are approximate.", "A shell's centre is the mean energy of the middle 80% of its filled states, over all its element's atoms, and its marks are the means around their 10% and 90% points. Its count includes its share of the bonds, so a formally empty shell has one too.", "Energies are from the Fermi level, and states are counted down to −12 eV, or −17 for Tm 5d. A shell may have gaps between its marks, so its centre is a mean and needn't be a level. Weight in a distant band can pull a mark far out, and the centre too.", "Densities of states are of both spins, and are converged to about 5%, except beside narrow peaks and in dips. Those at the Fermi level are averaged over about 0.1 eV, so beside a steep edge they take in its tail.", "The rest of the states lies in shells that aren't named, such as most elements' outer s, or in no orbital, as between the atoms. Most metals' empty p shells aren't projected on, so their neighbours' counts and shares take in part of that weight.", "The d shell of Tm is wide enough to take in part of the neighbours' states, so its weight in the filled states and at the Fermi level can be too high.", "These states are calculated without spin–orbit coupling, which would split Au 5d.", "The remaining notes are on the crystal's structure and ground state.", "Tm is calculated as trivalent, with its 4f electrons held in the core, so their moment and levels are left out. Its PAW file is pslibrary's, regenerated with an added f projector that was set by agreement with VASP.", "The ground state's values with spin–orbit coupling are our DFT code's without it, plus the changes that VASP finds in r²SCAN, since our DFT code can't add it with our PAW files that hold 4f electrons in the core."], "caution": "The crystal's structure or ground state is in some doubt; see the notes after the results.", "values": {"filled_shells": {"Tm 5d": {"electrons_per_atom": 2.1, "centre_eV": -2.65, "lower_mark_eV": -6.1, "upper_mark_eV": -0.3}, "Au 5d": {"electrons_per_atom": 9.5, "centre_eV": -5.35, "lower_mark_eV": -6.2, "upper_mark_eV": -4.4}}, "states_at_the_fermi_level_per_eV_per_atom": 0.67, "mean_states_per_eV_per_atom_in_ranges_from_the_fermi_level": {"−1.5 to 0 eV": 0.52, "−0.3 to 0 eV": 0.61, "0 to 0.3 eV": 0.64, "0 to 1.5 eV": 0.68}, "shares_at_the_fermi_level_percent": {"Tm 5d": 67, "Au 5d": 3, "the rest": 30}, "states_at_the_fermi_level_per_eV_per_atom_of_its_element": {"Tm 5d": 0.89, "Au 5d": 0.042}}, "structure": {"cell": {"a": 3.644, "b": 10.773, "c": 4.588}, "sites": [["Tm", "4c", 0, 0.1388, 0.25], ["Au", "4c", 0, 0.411, 0.25]], "relaxed_in": "r²SCAN", "starting_structure": "a calculated one from the Materials Project"}, "ground_state": {"method": "r²SCAN", "program": "our DFT code", "energy_above_hull_meV_per_atom": 0, "magnetic_order_without_4f_moments": "none"}, "notes_on_the_results": {"notes": ["Within 1.5 eV of the Fermi level the density of states, per eV and atom and averaged over about 0.1 eV, is highest (0.99) at the upper end of that range. Within 1.5 eV of the Fermi level it is lowest (0.31) at the lower end of that range.", "The remaining notes are on the crystal's structure and ground state.", "Only estimates put some other structures of this formula higher, so one may still be lower. They rest partly on a stored DFT result in VASP's r²SCAN, shifted by a fit to the scale of our DFT code's r²SCAN, and partly on a structure that a learned potential relaxed, and DFT didn't."]}, "run_times": {"this_property": ["Our DFT code, r²SCAN single point with density of states (4 atoms, 800 k-points, 5,054-point k-mesh for the density of states): 12 s on 16 vCPUs (AMD EPYC)."]}}